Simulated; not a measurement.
{"formula": "RuP3O9", "space_group": "C2/c", "property": "band gap and magnetic moments under pressure", "method": {"name": "r²SCAN, from cells of slightly less and more volume with the shape and atoms relaxed, at 0 K", "program": "dft", "known_error": "In our tests of r²SCAN on nine mostly stiff crystals without moments, the gap's dE/d ln V was on average 1.0 eV from the measured one and its dE/dP 7 meV per GPa, though a soft crystal's error per GPa can be many times that, and those tests say nothing of a magnet's slopes."}, "notes": ["The remaining notes are on the crystal's structure and ground state.", "A real form can lie above another if it is made at high pressure or temperature. DFT can also misrank two forms, as r²SCAN puts rutile above anatase, and hcp Co above bcc.", "r²SCAN can choose the wrong magnetic order, or give one to a crystal that really has none."], "caution": "Some of these results are doubtful; see the notes after them.", "values": {"gap_slope_with_pressure_meV_per_GPa": 11.9, "gap_slope_with_log_volume_eV": -0.84, "least_direct_gap_slope_with_log_volume_eV": -0.84, "log_moment_slope_with_log_volume": 0.16, "hydrostatic_bulk_modulus_GPa": 70.5}, "structure": {"cell": {"a": 13.214, "b": 6.513, "c": 9.399, "beta": 126.77}, "sites": [["Ru", "4c", 0.25, 0.25, 0], ["P", "4e", 0, 0.4512, 0.25], ["P", "8f", 0.1141, 0.0947, 0.1809], ["O", "4a", 0, 0, 0], ["O", "8f", 0.0574, 0.3095, 0.1791], ["O", "8f", 0.0999, 0.4304, 0.9105], ["O", "8f", 0.1358, 0.0244, 0.8333], ["O", "8f", 0.2259, 0.1272, 0.1816]], "relaxed_in": "r²SCAN", "starting_structure": "a calculated one from the Materials Project"}, "ground_state": {"method": "r²SCAN", "program": "dft", "energy_above_hull_meV_per_atom": 16, "band_gap_eV": 0.86, "magnetic_order": "antiferromagnetic"}, "notes_on_the_results": {"notes": ["With 2% less and more volume (steps of 0.02 in ln V), and the shape and atoms relaxed, in the same magnetic order, the pressure changes by +1.45 and −1.37 GPa, which is a bulk modulus of 70.5 GPa. Each 1% of volume changes a by 0.37%, b by 0.14% and c by 0.48%, and the angles too.", "The r²SCAN gap changes by +18 meV when squeezed and by −16 meV when stretched, so dE/d ln V is −0.84 eV and dE/dP is 11.9 meV per GPa.", "The least direct gap changes by +18 meV when squeezed and by −16 meV when stretched, so its dE/d ln V is −0.84 eV and its dE/dP is 11.9 meV per GPa.", "The integral of the spin density's size, which is 0.08 μB per atom, changes by −0.26% when squeezed and by +0.38% when stretched, so d ln m/d ln V is 0.16.", "A slope of under 1 eV in the volume is within the method's error, so even its sign is unsure.", "The remaining notes are on the crystal's structure and ground state.", "The crystal lies 16 meV per atom above another structure of this formula, one from the Materials Project in space group P-1.", "Without a U, the gap in r²SCAN of a compound with moments on an open d shell can be several times too narrow.", "The ground state leaves out spin–orbit coupling, which is strong on Ru, and can change or remove the moments, and with them the order and any gap."]}, "run_times": {"this_property": ["r²SCAN relaxation in a fixed cell, 7 runs (52 atoms, 60 k-points, spin-polarised): from 59 s (2 steps) to 2.5 min (6 steps) on 16 vCPUs (AMD EPYC), summing to 11 min.", "r²SCAN single point with band energies, 3 runs (52 atoms, 60 k-points, bands at 26 k-points, spin-polarised): 51 to 53 s each on 16 vCPUs (AMD EPYC), summing to 2.6 min.", "Together these used 3.6 vCPU-hours."]}}